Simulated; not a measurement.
{"formula": "BaPd5Ge2", "space_group": "Immm", "property": "relaxed structure and formation energy", "method": {"name": "r²SCAN", "program": "dft", "known_error": "On alloys and other crystals with few anions or none in our tests, it missed measured formation enthalpies by 0.05 eV per atom and volumes by 1.5% on average. Its competing phases and elements may have used any of our builds. Put on one zero, their energies agreed within 0.13 meV per atom in nine of ten, but about one magnetic run in fifty ended in another state."}, "notes": ["A learned potential took the relaxation's first steps, and DFT finished it. No distortion of lower symmetry was looked for, except any that an order of spins or orbitals brings, so the crystal may be unstable against one.", "The hull is built from a list of measured and predicted phases of these elements, in the same method. Most of those were relaxed by a learned potential and then loosely by DFT, which in a few left the potential's cell as it was.", "In our tests the cohesive energies of 22 transition metals missed by 0.4 eV per atom on average, and a compound carries its elements' errors in proportion.", "The states at the Fermi level are averaged over about 0.1 eV.", "A label such as Pd1 counts that element's sites, in the structure's order.", "The formation energy is relative to bcc Ba, fcc Pd (ferromagnetic in r²SCAN, unlike the real metal; the moments lower that metal by about 10 meV per Pd atom) and diamond Ge."], "values": {"formation_energy_eV_per_atom": -0.601, "energy_above_hull_meV_per_atom": 21, "cohesive_energy_eV_per_atom": 4.39, "band_gap_eV": 0.0, "states_at_fermi_level_per_eV_per_atom": 0.47, "unenhanced_sommerfeld_coefficient_mJ_per_K2_per_mol_of_atoms": 1.11, "density_g_per_cm3": 9.07, "volume_Å3_per_atom": 18.65, "magnetic_order": "none", "dimensions_of_bonding": 3, "is_polar": false, "nearest_neighbours_Å": {"Pd–Ge": 2.43, "Ba–Ge": 3.37}, "neighbours": {"Ba": "4 Ge at 3.37 Å, 14 Pd (8 at 3.41, 2 at 3.61 and 4 at 3.78 Å) and 2 Ba at 4.04 Å", "Pd1": "2 Ge at 2.43 Å (180° apart), 8 Pd at 2.92 Å and 2 Ba at 3.61 Å", "Pd2": "3 Ge (1 at 2.48 and 2 at 2.58 Å), 6 Pd (1 at 2.75, 4 at 2.92 and 1 at 3.20 Å) and 3 Ba (2 at 3.41 and 1 at 3.78 Å)", "Ge": "7 Pd (1 at 2.43, 2 at 2.48 and 4 at 2.58 Å) and 2 Ba at 3.37 Å"}, "lowest_mixture_of_other_formulas": [{"formula": "BaPd3Ge", "space_group": "I4_1md", "share_of_atoms": 0.625, "formation_energy_eV_per_atom": -0.681, "structure_is_by_analogy": true}, {"formula": "Pd2Ge", "space_group": "P-62m", "share_of_atoms": 0.375, "formation_energy_eV_per_atom": -0.522, "structure_is_from": "the Materials Project"}], "energy_above_that_mixture_meV_per_atom": 21}, "structure": {"cell": {"a": 4.041, "b": 7.21, "c": 10.24}, "sites": [["Ba", "2a", 0, 0, 0], ["Pd", "2d", 0.5, 0, 0.5], ["Pd", "8l", 0, 0.1907, 0.344], ["Ge", "4j", 0.5, 0, 0.2628]], "relaxed_in": "r²SCAN", "before_relaxation": {"source": "a calculated one from the Alexandria database", "space_group": "Immm", "cell": {"a": 4.056, "b": 7.29, "c": 10.321}, "sites": [["Ba", "2a", 0, 0, 0], ["Pd", "2d", 0.5, 0, 0.5], ["Pd", "8l", 0, 0.1908, 0.3446], ["Ge", "4j", 0.5, 0, 0.2619]]}}, "notes_on_the_results": {"notes": ["Another structure of this formula, one built by analogy with a form of BaAu₅Ge₂, in space group Pnma, lies 20 meV per atom below the crystal. That structure has a formation energy of −0.621 eV per atom and 18.6 Å³ per atom, and is listed with 32 atoms in its primitive cell. On its own mesh of k-points, that structure's gap is zero in r²SCAN.", "The relaxed crystal is itself among the listed phases, one from Alexandria.", "No lower state came from starting with parallel spins."]}, "run_times": {"relaxation_and_ground_state": ["The learned potential PET-MAD, first guess at the structure, which DFT may not use (8 atoms): 16 s on 4 vCPUs (AMD EPYC).", "r²SCAN single point, 5 runs (8 atoms): from 10 s (72 k-points, spin-polarised) to 22 s (576 k-points) on 4 vCPUs (AMD EPYC), summing to 73 s.", "r²SCAN relaxation (8 atoms, 288 k-points, 5 steps): 9 s on 16 vCPUs (AMD EPYC).", "r²SCAN single point with band energies (8 atoms, 288 k-points, bands at 244 k-points): 12 s on 16 vCPUs (AMD EPYC).", "Together these used 12 vCPU-minutes."]}}